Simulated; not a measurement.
{"step": "Ru(OH)* + H* → Ru* + H2O*", "face": "Ru(10-11)", "about": "Part of a network of reactions for the thermal atomic layer deposition of Ru on itself. The slab was cut from the crystal at rev-vdW-DF2's lattice (a = 2.711, c = 4.276 Å), and is 6.5 Å thick, with its lowest 50% of atoms held. In rev-vdW-DF2 its surface energy is 10% above that of the lowest face that was tried, (0001). In rev-vdW-DF2's tests of this slab with Cl, CO and an adatom, a finer k-mesh than the energies' moved an energy of adsorption by up to 0.02 eV (1.0%), a wider cell (where the site was the same) by 0.008 eV (0.4%), and more held layers by 0.09 eV (4.8%), where the percentages are of those energies' mean size.", "method": "Plane-wave PAW DFT in our DFT code. rev-vdW-DF2 made the structures and vibrations, from starts that learned potentials proposed, and r²SCAN+rVV10, optB88-vdW and RPBE are single points on those structures. optB88-vdW is close kin to rev-vdW-DF2, so their agreement shows little, and RPBE has no dispersion, so it binds large fragments too weakly. A star marks what is adsorbed. Each fragment is alone in its cell on a clean face, where a film that grows is crowded and rough. Energies are electronic, with no zero-point energy unless they say so. The slab is Ru56, with its lowest 28 atoms held, in a cell of 0.93 nm² by 22.5 Å, with a dipole correction. Its k-mesh is 2×2 shifted for structures and 3×3 for energies, which are extrapolated from a Gaussian smearing of 0.2 eV. Each energy had a search for lower electronic states. rev-vdW-DF2's also tested for a magnet, and the other methods have spin only where it found one. Wavenumbers are with the slab held still, so by the reduced mass the stretch of a bond to one of its atoms is too low, by up to about half where that atom is much the lighter. Reactants and products are each at their lowest found, and apart, from runs that aren't among those timed here. Atoms count as bonded within 1.22 times the sum of their covalent radii plus 0.1 Å, and hollows of different stacking aren't told apart.", "search": "The learned potential PET-MAD began 36 scans and 80 guesses with the bonds half made, and refined the lowest. Another learned potential climbed from 32 copies of the lowest tops. DFT tried 1 of the lowest paths, and a lower one may exist. Moves between sites and conformers are taken to be faster than the step. One calculator jumped between all these structures, which is the likely cause of any warning on its trajectory's energy.", "known_errors": ["Against 15 barriers of small molecules on Ru, Rh, Ir and NiAl, derived from measurements (three are those of functionals that match molecular beams, one of them RPBE), the mean absolute error was 0.41 eV (46% of the mean size) in rev-vdW-DF2, 0.50 (55%) in r²SCAN+rVV10, 0.35 (39%) in optB88-vdW and 0.16 (18%) in RPBE. On average rev-vdW-DF2 put the 7 from the gas 0.56 eV (77%) too low, the 5 splittings on the surface 0.29 eV (31%) too low and the 3 recombinations 0.28 eV (22%) too high. In rev-vdW-DF2, 29 differences between them of over 0.2 eV (0.87 on average) were 58% off, and 86% had the right sign. So rev-vdW-DF2 missed our pass mark (0.2 eV and 25%, with differences under 50% off and 85% right in sign). RPBE met it. Trends between faces are barely tested. No measured case had a halogen, a precursor or a large ligand, or was on Mo or a silicide.", "In all 26 whole reactions that were checked against tabulated enthalpies (of metal halides, carbonyls and RuO₄), all four methods put the way from the gaseous precursor to the film too far uphill, by a mean 1.6 to 1.9 eV a molecule (47% to 57% of the mean size). Their spread doesn't show this error, and how it's shared among the steps is unknown.", "A random 162 steps were searched again on PET-MAD alone, about three times as hard and from another seed. In rev-vdW-DF2 its top was over 0.1 eV lower (about 14% of a typical barrier) in 24, and that much higher in 11. Only 10 of the lower ones were converged saddles that lead to the products, and those were at most 0.5 eV lower.", "As a test of the program alone, VASP made r²SCAN+rVV10 single points on the same structures for 1099 steps of smaller fragments without spin. Its barriers differed from our DFT code's by a mean 0.004 eV (0.6% of their mean size), and by at most 0.03."], "outcome": "The top is a saddle that was converged on DFT's forces, with a negative curvature along its mode. DFT relaxations from its two sides gave the structures before and after it. Those could stop at 0.05 eV/Å, so either may be a shelf and no true minimum. It's the highest point of a path of several stages, not all of which DFT followed.", "top_above_the_reactants_eV": {"rev-vdW-DF2": 1.42, "r²SCAN+rVV10": 1.56, "optB88-vdW": 1.41, "RPBE": 1.52, "range": "0.15 eV, 10% of their mean size (0.15 eV without RPBE)"}, "reaction_energy_eV": {"rev-vdW-DF2": 0.99, "r²SCAN+rVV10": 1.09, "optB88-vdW": 0.94, "RPBE": 1.0, "range": "0.15 eV, 15% of their mean size (0.15 eV without RPBE)", "signs": "agree"}, "rates": {"about": "By transition-state theory, at kT/h over the highest in free energy of the top and the two sides, with no tunnelling, diffusion or count of equivalent paths. Where two fragments meet, a constant is per site, and is to be multiplied by both coverages. The adsorbate's atoms vibrate harmonically on a rigid slab, with imaginary modes and those under 50 cm⁻¹ raised to that, which understates the entropy of what is loosely bound.", "°C": [200, 300, 400], "forward": {"rev-vdW-DF2_zero_point_change_to_the_top_eV": -0.06, "rev-vdW-DF2_prefactor_over_the_top_at_300_°C_per_s": "2.2e+12", "log10_rate_constant_per_s": {"rev-vdW-DF2": [-2.2, 0.4, 2.2], "r²SCAN+rVV10": [-3.6, -0.8, 1.2], "optB88-vdW": [-2.1, 0.5, 2.3], "RPBE": [-3.2, -0.4, 1.5], "range": [1.5, 1.3, 1.1], "range_without_RPBE": [1.5, 1.3, 1.1]}}, "backward": {"rev-vdW-DF2_zero_point_change_to_the_top_eV": -0.21, "rev-vdW-DF2_prefactor_over_the_top_at_300_°C_per_s": "9.7e+11", "log10_rate_constant_per_s": {"rev-vdW-DF2": [9.6, 10.1, 10.4], "r²SCAN+rVV10": [9.2, 9.7, 10.1], "optB88-vdW": [9.2, 9.7, 10.1], "RPBE": [8.7, 9.3, 9.7], "range": [0.9, 0.8, 0.7], "range_without_RPBE": [0.4, 0.4, 0.3]}}}, "in_rev-vdW-DF2": {"apart": {"Ru(OH)*": "Ru to 4 Ru", "H*": "H to 3 Ru", "Ru*": "Ru to 4 Ru", "H2O*": "O to 1 Ru"}, "along_the_path": {"before": {"eV_against_the_top_on_the_structures_mesh": -1.29, "parting_Ru1–O2_Å": 1.87, "forming_O2–H4_Å": 3.84, "bonded": "Ru to 4 Ru; H to 3 Ru"}, "top": {"eV_against_the_top_on_the_structures_mesh": 0.0, "parting_Ru1–O2_Å": 2.03, "forming_O2–H4_Å": 1.43, "bonded": "Ru to 4 Ru; H to 1 Ru"}, "after": {"eV_against_the_top_on_the_structures_mesh": -0.59, "parting_Ru1–O2_Å": 2.25, "forming_O2–H4_Å": 0.99, "bonded": "Ru to 4 Ru"}}, "at_the_top": {"bonds_to_the_slab_Å": {"Ru1–Ru(s)": [2.47, 2.48, 2.52, 2.54], "H4–Ru(s)": [1.88]}, "own_bonds_Å": {"Ru1–O2": 2.03, "O2–H3": 0.98}, "bader_charge_e": -0.07, "bader_charges_e": {"Ru1": 0.25, "O2": -1.01, "H3": 0.55, "H4": 0.14}, "work_function_eV": {"clean": 5.2, "with_it": 4.94}, "d_band_centre_of_the_bonded_atoms_when_clean_eV": -1.38, "largest_move_of_a_slab_atom_Å": 0.1, "wavenumbers_cm-1": "1103i 73 92 137 191 211 352 508 639 662 828 3599", "structure_Å": "Ru1 0.00 0.00 1.51; O2 1.62 0.23 2.71; H3 1.97 -0.62 3.05; H4 2.42 0.44 1.54; Ru(s) 1.22 1.33 -0.26; Ru(s) 1.22 -1.37 -0.25; Ru(s) -1.42 1.40 0.06; Ru(s) -1.41 -1.44 0.07; Ru(s) 3.48 0.00 0.05"}}, "run_times": ["a search for a fragment's poses with the learned potential PET-MAD (59 atoms): 102 s on 16 vCPUs (AMD EPYC).", "a search for a step's saddles with the learned potential PET-MAD (60 atoms): 2,621 s on 16 vCPUs (AMD EPYC).", "rev-vdW-DF2 search for a saddle and its ends in our DFT code, with the learned potential PET-MAD choosing the steps (60 atoms): 583 s on 16 vCPUs (AMD EPYC).", "rev-vdW-DF2 relaxation of a slab in our DFT code (56 atoms): 27 s on 16 vCPUs (AMD EPYC).", "rev-vdW-DF2 single point on a slab in our DFT code, with a search for lower electronic states, 3 runs (56 to 60 atoms): 19 to 731 s each on 16 vCPUs (AMD EPYC, Intel Xeon).", "r²SCAN+rVV10 single point on a slab in our DFT code, with a search for lower electronic states, 2 runs (56 to 60 atoms): 134 to 154 s each on 16 vCPUs (AMD EPYC).", "optB88-vdW single point on a slab in our DFT code, with a search for lower electronic states, 2 runs (56 to 60 atoms): 34 to 45 s each on 16 vCPUs (AMD EPYC).", "RPBE single point on a slab in our DFT code, with a search for lower electronic states, 2 runs (56 to 60 atoms): 58 to 65 s each on 16 vCPUs (Intel Xeon).", "searches for saddles and their ends with a learned potential, and not DFT (60 atoms): 16 s on one shared H100.", "rev-vdW-DF2 force constants of an adsorbate by finite differences in our DFT code (60 atoms): 281 s on 16 vCPUs (AMD EPYC)."]}